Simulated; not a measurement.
{"formula": "Zr2Ti3In3", "space_group": "Immm", "property": "magnetic ordering temperature, exchange couplings and magnons", "method": {"name": "r²SCAN linear response, with a classical Monte Carlo", "program": "The DFT code and UppASD 6.0.2"}, "notes": ["The spins are turned slightly, with all the electrons free to relax, and the energy is mapped on E = −Σ J e·e over pairs of unit vectors, so a positive J favours parallel spins.", "The Curie–Weiss temperature is much rougher than an ordering temperature, and can have the wrong sign where couplings compete.", "A coupling's neighbours are the number of such pairs that an atom of its first site has, on average.", "An element's sites are numbered as they come in the structure.", "The remaining notes are on the crystal's structure and ground state.", "r²SCAN can give a metal moments that are too large, or that the real one lacks, and can choose the wrong order."], "caution": "Some of these results are doubtful; see the notes after them.", "values": {"neel_temperature_K": 136, "mean_field_temperature_K": 252, "curie_weiss_temperature_K": -0.55, "model_keeps_the_order": true, "magnon_bandwidth_meV": 244, "fastest_magnon_speed_km_per_s": 37, "slowest_magnon_speed_km_per_s": 22, "mean_spins_with_what_they_induce_μB": {"Ti1": 1.2, "Ti2": 1.21}, "chief_couplings": [{"pair": "Ti1–Ti2", "distance_Å": 2.95, "neighbours": 4, "spins": "parallel", "J_meV": 21.1}, {"pair": "Ti1–Ti2", "distance_Å": 5.27, "neighbours": 8, "spins": "opposed", "J_meV": 1.9}, {"pair": "Ti2–Ti2", "distance_Å": 4.13, "neighbours": 1, "spins": "parallel", "J_meV": -0.7}, {"pair": "Ti2–Ti2", "distance_Å": 4.2, "neighbours": 2, "spins": "parallel", "J_meV": -6.3}, {"pair": "Ti2–Ti2", "distance_Å": 4.37, "neighbours": 2, "spins": "opposed", "J_meV": -5.9}, {"pair": "Ti2–Ti2", "distance_Å": 5.63, "neighbours": 4, "spins": "half opposed", "J_meV": -4.8}, {"pair": "Ti2–Ti2", "distance_Å": 6.06, "neighbours": 4, "spins": "opposed", "J_meV": -4.7}, {"pair": "Ti1–Ti1", "distance_Å": 4.37, "neighbours": 2, "spins": "opposed", "J_meV": -7.6}]}, "structure": {"cell": {"a": 4.204, "b": 4.371, "c": 17.735}, "sites": [["Zr", "4i", 0, 0, 0.2437], ["Ti", "2a", 0, 0, 0], ["Ti", "4j", 0.5, 0, 0.1163], ["In", "2c", 0.5, 0.5, 0], ["In", "4j", 0.5, 0, 0.3761]], "relaxed_in": "r²SCAN", "starting_structure": "a calculated one from the Alexandria database"}, "ground_state": {"method": "r²SCAN", "program": "dft", "energy_above_hull_meV_per_atom": 52, "magnetic_order": "antiferromagnetic"}, "notes_on_the_results": {"notes": ["In this calculation it is a metal. The moment on Zr (0.13 μB) counts as induced, and not as a spin. Induced moments are by Hirshfeld's partitioning.", "All of one atom's couplings add up to: Ti1 +76.1, Ti2 +63.1 meV. In such a sum each counts as positive where it favours this order. The model fades them out between 12 and 24 Å, and each sum is of the faded ones, though the chief couplings are given whole. Pairs that the crystal's symmetry relates have different couplings in this order, which no Heisenberg model on a rigid lattice would give. The couplings are therefore averaged for all but the magnons, and then add up to: Ti1 +76.6, Ti2 +57.7 meV. In the model, parallel spins lie 32 meV per spin above this order, with the structure held.", "In the model this order is stable against every small turn, so no spiral, canting or other order lies lower.", "Pairs with the small moments of Ti1 carry 54% of the couplings. Such moments change their size as they turn, which the model leaves out, so the temperatures are rough. Couplings that oppose this order cancel 53% of those that favour it. The Monte Carlo's figure is sensitive to errors in that share.", "The magnons are from linear spin-wave theory without anisotropy. The higher magnons would be broadened by the electrons' spin flips.", "The response is on a k-mesh of 288 points, with a smearing of 0.1 eV.", "A metal's distant couplings converge slowly. In our test on 142 metals of up to 16 atoms, by the force theorem, a k-mesh 1.5 times as fine, with the couplings faded out by 36 Å, changed the mean-field temperature by a median 1%. It changed those stiffnesses and magnon speeds that we would give as values by a median 3%, and one in ten by over 14%, and it reversed the order's stability against small turns in 9 of the metals."]}, "run_times": {"this_property": ["r²SCAN single point (16 atoms, 60 k-points, spin-polarised, light settings): 10 s on 16 vCPUs (Intel Xeon).", "r²SCAN single point with exchange couplings (16 atoms, 288 k-points, spin-polarised): 51 min on 16 vCPUs (Intel Xeon).", "UppASD, classical Heisenberg Monte Carlo temperature scan with the model's ground state and spin waves (6 spins and 3,216 couplings per cell, supercells of some thousands of spins): 5.2 min on 4 vCPUs (AMD EPYC).", "Together these used 14 vCPU-hours."]}}